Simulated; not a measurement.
{"formula": "In4AsP3", "space_group": "P-43m", "property": "a dopant's or impurity's charge states, levels and formation energy", "of": {"defect": "interstitial Ta"}, "series": ["Guests between the atoms in In4AsP3 (P-43m)", "Ta between the atoms in different crystals"], "results": {"r²SCAN+rVV10": {"method": {"name": "r²SCAN+rVV10 supercell at one k-point, searched from several starting structures in PBEsol, with more supplied afterwards, corrected for its size, and set against HSE06's band edges, with the energies of the states that are stable or nearly so from a larger supercell of 96 atoms at four k-points", "program": "VASP 6.6.1 for the supercells and the alignment of the band edges, and our DFT code for the host's permittivities, gap in HSE06 and competing phases, with our own scripts for the search, the relaxations and the size correction", "known_error": "As it's run here, against 10 measured levels of interstitials (all in Si or Ge), this method was 0.08 eV off on average, or 7% of the gap (18% at worst), where guessing mid-gap is 27% off. Any that it didn't find in the gap (2) count as at its edge. That passed our mark. As it's run here, against 33 measured levels of 4d and 5d metals on a site (21 in Si or Ge), this method was 0.18 eV off on average, or 14% of the gap (35% at worst), and mostly too high, where guessing mid-gap is 26% off. Any that it didn't find in the gap (5) count as at its edge. That passed our mark. The tests of the method as it's run here weren't blind: the calculation, and our rules for which values count, were refined after results on those cases had been seen, though nothing was fitted to them. Formation energies were checked only for 8 interstitial 3d metals in Si, and were 0.43 eV (16%) from measured ones on average, and mostly too low.", "formation_energies": "They are VASP's, all lowered by 0.03 eV, which is our DFT code's difference from it on single points at a charge of +2, each with its own elements. That is because VASP's PAW files here are lighter."}, "values": {"host_band_gap_in_HSE06_eV": 1.15, "stable_charges": [5, 4, 3, 2, 1, 0], "further_charges_may_be_stable": true, "transition_levels": [{"charges": "+5/+4", "above_valence_band_eV": 0.22, "below_conduction_band_eV": 0.93}, {"charges": "+4/+3", "above_valence_band_eV": 0.38, "below_conduction_band_eV": 0.76}, {"charges": "+3/+2", "above_valence_band_eV": 0.51, "below_conduction_band_eV": 0.64}, {"charges": "+2/+1", "above_valence_band_eV": 0.61, "below_conduction_band_eV": 0.54}, {"charges": "+1/0", "above_valence_band_eV": null, "below_conduction_band_eV": null}], "formation_energy_with_fermi_level_at_valence_band_top_eV": {"+5": 2.45, "+4": 2.67, "+3": 3.05, "+2": 3.56, "+1": 4.17, "0": null}, "formation_energy_with_fermi_level_in_mid_gap_eV": 4.7, "growth_for_these_energies": {"favours_the_defect": "most", "chemical_potentials_from_elements_at_0_K_eV": {"Ta": -1.38}, "in_equilibrium_with": ["elemental In", "solid InP from the Materials Project", "solid TaP from the Materials Project"]}, "unpaired_electrons": {"+5": 0, "+4": 1, "+3": 2, "+2": 1, "+1": 2}, "capture_of_a_carrier": {"check_of_the_relaxation_energy": {"method": "r²SCAN+rVV10 in VASP, on its own structures, corrected for each cell's size", "in_the_first_supercell_at_one_k_point_eV": 0.18, "in_96_atoms_with_four_k_points_eV": 0.13}, "charge_before": 1, "captures": "hole", "zero_phonon_line_eV": 0.61, "relaxation_energy_eV": 0.18, "mean_phonon_energy_meV": null, "huang_rhys_factor": null, "classical_barrier_to_nonradiative_capture_eV": null, "emission_peak_if_radiative_eV": 0.43, "emission_width_at_300_K_eV": null}}, "bader_charges": {"method": "Bader's partition of r²SCAN+rVV10's density in our DFT code, on VASP's structures and spins, in units of e. They are usually much smaller than formal charges.", "by_the_cell's_charge": {"+5": {"guest": 1.59, "nearest_neighbours": [{"element": "As", "count": 1, "mean_charge": -0.88, "in_the_perfect_crystal": -0.86}, {"element": "P", "count": 3, "mean_charge": -1.0, "in_the_perfect_crystal": -0.96}]}, "+4": {"guest": 1.46, "nearest_neighbours": [{"element": "As", "count": 1, "mean_charge": -0.89, "in_the_perfect_crystal": -0.86}, {"element": "P", "count": 3, "mean_charge": -1.02, "in_the_perfect_crystal": -0.96}]}, "+3": {"guest": 1.32, "nearest_neighbours": [{"element": "As", "count": 1, "mean_charge": -0.91, "in_the_perfect_crystal": -0.86}, {"element": "P", "count": 3, "mean_charge": -1.04, "in_the_perfect_crystal": -0.96}]}, "+2": {"guest": 1.24, "nearest_neighbours": [{"element": "In", "count": 1, "mean_charge": 0.66, "in_the_perfect_crystal": 0.94}, {"element": "As", "count": 1, "mean_charge": -0.95, "in_the_perfect_crystal": -0.86}, {"element": "P", "count": 3, "mean_charge": -1.06, "in_the_perfect_crystal": -0.96}]}, "+1": {"guest": 1.31, "nearest_neighbours": [{"element": "In", "count": 1, "mean_charge": 0.62, "in_the_perfect_crystal": 0.94}, {"element": "As", "count": 1, "mean_charge": -0.89, "in_the_perfect_crystal": -0.86}, {"element": "P", "count": 3, "mean_charge": -1.03, "in_the_perfect_crystal": -0.96}]}}}, "second_code": {"method": "Our DFT code repeated the stable states in r²SCAN+rVV10 as single points on VASP's structures and spins, with its own PAW files and its own energies of the elements. It then searched each for a lower electronic state, with the spin free and the atoms held. The structures, the band edges, any change in a larger supercell and any hydrogen-like estimate are taken from the first calculation, so those aren't checked.", "levels_above_valence_band": {"(+5/+4)": {"VASP_eV": 0.22, "dft_eV": 0.23, "difference_as_percent_of_the_gap": 1.5}, "(+4/+3)": {"VASP_eV": 0.38, "dft_eV": 0.39, "difference_as_percent_of_the_gap": 0.6}, "(+3/+2)": {"VASP_eV": 0.51, "dft_eV": 0.52, "difference_as_percent_of_the_gap": 1.1}, "(+2/+1)": {"VASP_eV": 0.61, "dft_eV": 0.6, "difference_as_percent_of_the_gap": -0.4}}, "formation_energy_from_the_elements_in_mid_gap": {"VASP_eV": 3.35, "dft_eV": 3.32, "difference_as_percent": -0.8}, "search_by_charge": {"+5": "It found no state more than 0.05 eV lower.", "+4": "It found no state more than 0.05 eV lower.", "+3": "It found no state more than 0.05 eV lower.", "+2": "It found no state more than 0.05 eV lower.", "+1": "It found no state more than 0.05 eV lower."}}, "g0w0": {"method": "Our DFT code ran G₀W₀ from r²SCAN, without spin–orbit coupling, on the host's own cell, with a k-mesh of 3×3×3, and on the defect's closed shells, with the supercell's 48 sites and one k-point. A closed shell's quasiparticle gives the level with the atoms held, and our own code corrects that for the cell's size, taking its charge as a point. VASP's energy of the relaxation that follows is added where an electron leaves, and subtracted where one arrives. A level that takes several electrons at once is the mean of its steps. These levels weren't converged in the cell's size or checked against measurements, and a d or f level can depend strongly on the functional from which G₀W₀ starts.", "host's_gap_eV": 1.13, "levels": {"(+5/+4)": {"r²SCAN+rVV10's_level_as_percent_of_HSE06's_gap": 19, "G₀W₀'s_level_above_its_valence_band_eV": 0.3, "as_percent_of_its_gap": 27, "steps": [{"from_charge": 5, "to_charge": 4, "G₀W₀'s_level_with_the_atoms_held_eV": 0.19, "r²SCAN+rVV10's_relaxation_energy_eV": 0.09, "change_in_a_larger_supercell_eV": 0.2}]}}}}, "HSE06": {"method": {"name": "HSE06 supercell at one k-point, with the atoms relaxed from where r²SCAN+rVV10 left them after a search in PBEsol, and from the structures that were supplied afterwards, and corrected for its size, with r²SCAN+rVV10's changes of energy in a larger supercell of 96 atoms at four k-points", "program": "Our DFT code, after the semilocal runs in VASP 6.6.1, with our own scripts for the search, the relaxations and the size correction", "known_error": "As it's run here, against 9 measured levels of interstitials (all in Si or Ge), this method was 0.13 eV off on average, or 12% of the gap (28% at worst), where guessing mid-gap is 26% off. Any that it didn't find in the gap (2) count as at its edge. That missed our pass mark, since it lacked over a fifth of the levels. It gave no value for 1 more. As it's run here, against 33 measured levels of 4d and 5d metals on a site (21 in Si or Ge), this method was 0.12 eV off on average, or 10% of the gap (32% at worst), and mostly too high, where guessing mid-gap is 26% off. Any that it didn't find in the gap (6) count as at its edge. That passed our mark. The tests of the method as it's run here weren't blind: the calculation, and our rules for which values count, were refined after results on those cases had been seen, though nothing was fitted to them."}, "values": {"host_band_gap_eV": 1.15, "stable_charges": [5, 4, 3, 2, 1, 0], "further_charges_may_be_stable": true, "transition_levels": [{"charges": "+5/+4", "above_valence_band_eV": 0.24, "below_conduction_band_eV": 0.91}, {"charges": "+4/+3", "above_valence_band_eV": 0.38, "below_conduction_band_eV": 0.76}, {"charges": "+3/+2", "above_valence_band_eV": 0.57, "below_conduction_band_eV": 0.57}, {"charges": "+2/+1", "above_valence_band_eV": 0.71, "below_conduction_band_eV": 0.43}, {"charges": "+1/0", "above_valence_band_eV": null, "below_conduction_band_eV": null}]}}, "DD-RSH-CAM": {"method": {"name": "DD-RSH-CAM supercell at one k-point, with the atoms relaxed from where r²SCAN+rVV10 left them after a search in PBEsol, and from the structures that were supplied afterwards, and corrected for its size, with r²SCAN+rVV10's changes of energy in a larger supercell of 96 atoms at four k-points", "program": "Our DFT code, after the semilocal runs in VASP 6.6.1, with our own scripts for the search, the relaxations and the size correction", "known_error": "As it's run here, against 9 measured levels of interstitials (all in Si or Ge), this method was 0.23 eV off on average, or 20% of the gap (54% at worst), and mostly too high, where guessing mid-gap is 26% off. Any that it didn't find in the gap (2) count as at its edge. That missed our pass mark, since it lacked over a fifth of the levels. It gave no value for 1 more. As it's run here, against 31 measured levels of 4d and 5d metals on a site (21 in Si or Ge), this method was 0.17 eV off on average, or 13% of the gap (32% at worst), and mostly too high, where guessing mid-gap is 25% off. Any that it didn't find in the gap (6) count as at its edge. That passed our mark. It gave no value for 2 more. The tests of the method as it's run here weren't blind: the calculation, and our rules for which values count, were refined after results on those cases had been seen, though nothing was fitted to them."}, "values": {"host_band_gap_eV": 1.18, "stable_charges": [5, 4, 3, 1, 0], "further_charges_may_be_stable": true, "transition_levels": [{"charges": "+5/+4", "above_valence_band_eV": 0.22, "below_conduction_band_eV": 0.96}, {"charges": "+4/+3", "above_valence_band_eV": 0.37, "below_conduction_band_eV": 0.81}, {"charges": "+3/+1", "above_valence_band_eV": 0.65, "below_conduction_band_eV": 0.52}, {"charges": "+1/0", "above_valence_band_eV": null, "below_conduction_band_eV": null}]}}}, "agreement": "The functionals r²SCAN+rVV10, HSE06 and DD-RSH-CAM agree that this defect can turn positive (a donor level), but not on its charges: in r²SCAN+rVV10 and HSE06 it is stable at a charge of +5, +4, +3, +2, +1 and 0; in DD-RSH-CAM at +5, +4, +3, +1 and 0. A level counts here however deep it is, and needn't dope the crystal. Further charges may be stable in each. Of the levels that can be compared, (+2/+1) differs most: r²SCAN+rVV10 and HSE06 put it 53% and 62% of the way up their gaps, and differ by 9% of the gap. Levels that aren't settled in r²SCAN+rVV10, HSE06 and DD-RSH-CAM are left out of this comparison, and may differ more. These results aren't independent: they share the structures that were supplied, the hybrids otherwise start from r²SCAN+rVV10's structures and spins, or from each other's, and try no other charge, and r²SCAN+rVV10 takes HSE06's band edges.", "formation_energy_from_the_elements_in_mid_gap": {"about": "The guest comes from its element at 0 K, and any atom that it replaces returns to its own, so no compound limits their chemical potentials. The Fermi level is in the middle of HSE06's gap, and each method has its own lowest charge there. The elements have r²SCAN's structures and magnetic orders in each method, but for weak moments and moves worth under 0.05 eV, and any change that r²SCAN found in a larger supercell is added in each. Unless it's noted otherwise, the r²SCAN and rev-vdW-DF2 values are VASP's, shifted by our DFT code's difference from it on single points in r²SCAN. The HSE06 value comes from the same code and supercells as its levels, with no dispersion forces. The rev-vdW-DF2 value comes from single points in VASP on r²SCAN's structures and spins, at each charge within 0.5 eV of the lowest in r²SCAN. HSE06's and rev-vdW-DF2's formation energies haven't been checked against measurements. The charge in mid-gap is +2 in r²SCAN+rVV10, +2 in HSE06, +1 in rev-vdW-DF2. HSE06's value rests on elemental Ta, and a hybrid is poorly suited to a metal with partly filled d bands.", "r²SCAN+rVV10": {"program": "VASP, shifted towards our DFT code", "charge": 2, "energy_eV": 3.32}, "HSE06": {"program": "our DFT code", "charge": 2, "energy_eV": 3.29, "by_charge_with_fermi_level_at_valence_band_top_eV": {"+5": 0.95, "+4": 1.19, "+3": 1.57, "+2": 2.14, "+1": 2.85}}, "rev-vdW-DF2": {"program": "VASP, shifted towards our DFT code", "charge": 1, "energy_eV": 3.31}, "agreement": {"on_the_sign": "they agree", "spread_eV": 0.03, "spread_as_percent_of_the_mean_size": 1}}, "explaining_quantities": {"about": "These are for the first supercell, and the charges that came out stable, except those whose energy is only an estimate. Each functional relaxes from the last one's structure, and stops once it's predicted to gain under 8 meV more (16 in r²SCAN, after its first step), so distances may be a few hundredths of an Å off its own minimum, or still the last one's. One k-point can split bonds that should be equal, by as much as 6% for a soft centre in a narrow gap, and so a splitting of that size doesn't show a real distortion. A guest's move off its site may be false too. Orbitals are Kohn–Sham ones at the supercell's one k-point, which misses the band edges, and count from that functional's own valence-band top with no correction for the cell's charge, so they aren't transition levels. The nearest atoms needn't all be bonded.", "host_band_edges_on_r²SCAN+rVV10's_structure_with_the_mean_potentials_aligned": {"r²SCAN+rVV10": {"valence_band_top_eV": 0.0, "conduction_band_bottom_eV": 0.81}, "HSE06": {"valence_band_top_eV": -0.21, "conduction_band_bottom_eV": 0.93}}, "host_static_permittivity_in_r²SCAN_principal_values": [13.2, 13.2, 13.2], "r²SCAN+rVV10": {"moments_and_shares": "within VASP's atomic spheres", "by_charge": {"+5": {"nearest_atoms_Å": {"P": [2.41, 2.42, 2.42], "As": [2.5]}, "largest_move_of_a_host_atom_Å": 0.28, "the_cell's_moment_μB": 0, "highest_filled_orbital": {"eV": -0.76, "percent_on_the_guest": 0}, "lowest_empty_orbital": {"eV": 0.83, "percent_on_the_guest": 45}}, "+4": {"nearest_atoms_Å": {"P": [2.42, 2.44, 2.45], "As": [2.55]}, "largest_move_of_a_host_atom_Å": 0.26, "the_cell's_moment_μB": 1, "moment_on_the_guest_μB": 0.37, "highest_filled_orbital": {"eV": 0.6, "percent_on_the_guest": 45}, "lowest_empty_orbital": {"eV": 0.88, "percent_on_the_guest": 51}}, "+3": {"nearest_atoms_Å": {"P": [2.45, 2.46, 2.47], "As": [2.59]}, "largest_move_of_a_host_atom_Å": 0.23, "the_cell's_moment_μB": 2, "moment_on_the_guest_μB": 0.75, "highest_filled_orbital": {"eV": 0.72, "percent_on_the_guest": 49}, "lowest_empty_orbital": {"eV": 1.08, "percent_on_the_guest": 50}}, "+2": {"nearest_atoms_Å": {"P": [2.41, 2.49, 2.58], "In": [2.71], "As": [2.77]}, "largest_move_of_a_host_atom_Å": 0.36, "the_cell's_moment_μB": 1, "moment_on_the_guest_μB": 0.51, "highest_filled_orbital": {"eV": 0.51, "percent_on_the_guest": 31}, "lowest_empty_orbital": {"eV": 1.22, "percent_on_the_guest": 49}}, "+1": {"no_atom_moved_in_this_functional": true, "nearest_atoms_Å": {"P": [2.48, 2.49, 2.49], "As": [2.59], "In": [2.75]}, "largest_move_of_a_host_atom_Å": 2.79, "the_cell's_moment_μB": 2, "moment_on_the_guest_μB": 1.06, "highest_filled_orbital": {"eV": 0.62, "percent_on_the_guest": 63}, "lowest_empty_orbital": {"eV": 1.72, "percent_on_the_guest": 45}}}}, "HSE06": {"moments_and_shares": "Hirshfeld's and Voronoi's, in our DFT code", "by_charge": {"+5": {"nearest_atoms_Å": {"P": [2.41, 2.41, 2.41], "As": [2.5]}, "largest_move_of_a_host_atom_Å": 0.28, "the_cell's_moment_μB": 0, "highest_filled_orbital": {"eV": -0.8, "percent_on_the_guest": 0}, "lowest_empty_orbital": {"eV": 1.26, "percent_on_the_guest": 27}}, "+4": {"nearest_atoms_Å": {"P": [2.42, 2.44, 2.45], "As": [2.55]}, "largest_move_of_a_host_atom_Å": 0.26, "the_cell's_moment_μB": 1, "moment_on_the_guest_μB": 0.45, "highest_filled_orbital": {"eV": 0.64, "percent_on_the_guest": 30}, "lowest_empty_orbital": {"eV": 1.33, "percent_on_the_guest": 30}}, "+3": {"no_atom_moved_in_this_functional": true, "nearest_atoms_Å": {"P": [2.45, 2.46, 2.47], "As": [2.59]}, "largest_move_of_a_host_atom_Å": 0.23, "the_cell's_moment_μB": 2, "moment_on_the_guest_μB": 0.93, "highest_filled_orbital": {"eV": 0.73, "percent_on_the_guest": 34}, "lowest_empty_orbital": {"eV": 1.54, "percent_on_the_guest": 32}}, "+2": {"nearest_atoms_Å": {"P": [2.41, 2.47, 2.59], "In": [2.73], "As": [2.79]}, "largest_move_of_a_host_atom_Å": 0.36, "the_cell's_moment_μB": 1, "moment_on_the_guest_μB": 0.66, "highest_filled_orbital": {"eV": 0.55, "percent_on_the_guest": 21}, "lowest_empty_orbital": {"eV": 1.64, "percent_on_the_guest": 32}}, "+1": {"nearest_atoms_Å": {"P": [2.49, 2.5, 2.5], "As": [2.59], "In": [2.74]}, "largest_move_of_a_host_atom_Å": 2.79, "the_cell's_moment_μB": 2, "moment_on_the_guest_μB": 1.32, "highest_filled_orbital": {"eV": 0.59, "percent_on_the_guest": 48}, "lowest_empty_orbital": {"eV": 2.13, "percent_on_the_guest": 23}}}}, "DD-RSH-CAM": {"moments_and_shares": "Hirshfeld's and Voronoi's, in our DFT code", "by_charge": {"+5": {"no_atom_moved_in_this_functional": true, "nearest_atoms_Å": {"P": [2.41, 2.42, 2.42], "As": [2.5]}, "largest_move_of_a_host_atom_Å": 0.28, "the_cell's_moment_μB": 0, "highest_filled_orbital": {"eV": -0.79, "percent_on_the_guest": 0}, "lowest_empty_orbital": {"eV": 1.29, "percent_on_the_guest": 27}}, "+4": {"nearest_atoms_Å": {"P": [2.42, 2.43, 2.45], "As": [2.55]}, "largest_move_of_a_host_atom_Å": 0.26, "the_cell's_moment_μB": 1, "moment_on_the_guest_μB": 0.45, "highest_filled_orbital": {"eV": 0.6, "percent_on_the_guest": 30}, "lowest_empty_orbital": {"eV": 1.38, "percent_on_the_guest": 30}}, "+3": {"no_atom_moved_in_this_functional": true, "nearest_atoms_Å": {"P": [2.45, 2.46, 2.47], "As": [2.59]}, "largest_move_of_a_host_atom_Å": 0.23, "the_cell's_moment_μB": 2, "moment_on_the_guest_μB": 0.93, "highest_filled_orbital": {"eV": 0.68, "percent_on_the_guest": 33}, "lowest_empty_orbital": {"eV": 1.59, "percent_on_the_guest": 31}}, "+1": {"nearest_atoms_Å": {"P": [2.49, 2.49, 2.5], "As": [2.59], "In": [2.75]}, "largest_move_of_a_host_atom_Å": 2.78, "the_cell's_moment_μB": 2, "moment_on_the_guest_μB": 1.33, "highest_filled_orbital": {"eV": 0.54, "percent_on_the_guest": 47}, "lowest_empty_orbital": {"eV": 2.2, "percent_on_the_guest": 22}}}}}, "structure": {"host": {"relaxed_in": "r²SCAN+rVV10", "relaxed_by": "our DFT code", "cell": {"a": 5.934}, "sites": [["In", "4e", 0.2539, 0.2539, 0.2539], ["As", "1a", 0, 0, 0], ["P", "3c", 0, 0.5, 0.5]], "starting_structure": "an ordered model of a disordered alloy, made by putting other elements into a structure from the Materials Project or the Crystallography Open Database and relaxing it with the learned potential PET-OMat"}, "defect_in_r²SCAN+rVV10": {"supercell_vectors_Å": [[-5.934, -5.934, 5.934], [-5.934, 5.934, 5.934], [-5.934, 0.0, -11.868]], "the_16_nearest_atoms_from_the_guest_by_charge_Å": {"+5": [["P", -1.39, -1.39, 1.4], ["P", 1.39, 1.4, 1.39], ["P", -1.38, 1.41, -1.4], ["As", 1.45, -1.43, -1.45], ["In", -0.01, 3.2, 0.01], ["In", -0.03, 0.05, 3.21], ["In", -3.21, 0.04, 0.02], ["In", -0.01, -3.23, 0.01], ["In", -0.01, 0.03, -3.24], ["In", 3.25, 0.03, 0.02], ["In", -2.84, 2.84, 2.83], ["As", 1.54, -1.51, 4.47], ["P", -1.52, -4.47, -1.53], ["P", 1.53, -4.47, 1.52], ["As", -4.48, -1.51, -1.55], ["P", -1.52, -1.5, -4.5]], "+4": [["P", -1.38, -1.44, 1.38], ["P", -1.37, 1.4, -1.46], ["P", 1.45, 1.4, 1.4], ["As", 1.49, -1.46, -1.47], ["In", 0.01, 3.14, 0.01], ["In", -0.01, 0.05, 3.16], ["In", -3.16, 0.05, 0.01], ["In", 0.02, -3.23, -0.01], ["In", 0.03, 0.02, -3.24], ["In", 3.26, 0.04, 0.01], ["As", 1.55, -1.52, 4.44], ["As", -4.45, -1.52, -1.55], ["In", -2.83, 2.89, 2.86], ["P", -1.47, 4.5, 1.49], ["P", -1.49, -4.48, -1.55], ["P", -1.48, -1.51, -4.5]], "+3": [["P", -1.39, -1.46, 1.39], ["P", 1.46, 1.41, 1.39], ["P", -1.38, 1.42, -1.48], ["As", 1.52, -1.46, -1.51], ["In", -3.12, 0.04, -0.02], ["In", -0.02, 0.03, 3.12], ["In", 0.0, 3.13, -0.01], ["In", 0.03, -3.19, -0.03], ["In", 0.03, 0.01, -3.22], ["In", 3.23, 0.02, -0.02], ["As", 1.55, -1.53, 4.43], ["As", -4.45, -1.52, -1.55], ["P", -4.48, 1.52, 1.48], ["P", -1.5, 1.53, 4.47], ["In", -2.85, 2.91, 2.83], ["P", 1.55, -4.48, 1.47]], "+2": [["P", -1.5, -1.71, 0.8], ["P", 1.74, 1.55, 0.87], ["P", -1.26, 1.34, -1.8], ["In", -0.1, 0.28, 2.69], ["As", 1.5, -1.41, -1.85], ["In", -3.07, 0.03, -0.4], ["In", 0.09, 3.12, -0.41], ["In", 0.06, -3.24, -0.52], ["In", 3.3, 0.01, -0.45], ["In", 0.08, 0.02, -3.6], ["As", 1.46, -1.39, 4.0], ["P", -1.49, 1.63, 4.24], ["P", -4.42, 1.53, 1.09], ["P", -1.41, 4.47, 1.09], ["In", -2.86, 2.95, 2.55], ["P", 1.58, -4.46, 1.08]], "+1": [["P", -1.46, 1.42, 1.42], ["P", 1.41, 1.39, -1.51], ["P", 1.43, -1.45, 1.44], ["As", -1.5, -1.43, -1.54], ["In", -1.6, -1.62, 1.53], ["In", 0.04, 2.92, 2.87], ["In", 2.9, 2.9, -0.09], ["In", 2.96, 0.02, 2.87], ["In", -2.96, 2.92, -0.05], ["In", 2.98, -2.93, 0.04], ["In", 0.07, 2.9, -3.06], ["In", 2.92, 0.04, -3.05], ["In", 0.0, -2.93, -3.06], ["In", -3.01, 0.04, -3.09], ["In", -3.16, 0.32, 3.11], ["In", 0.36, -3.18, 3.1]]}}}, "notes": {"on all the methods": ["Charges from +5 to −3 were calculated, in a supercell of 48 atoms whose images lie 10.3 Å apart. There, at one mean-value k-point, away from Γ, VASP relaxed 155 defect structures with PBEsol, and then, with r²SCAN+rVV10, the best at each charge that the defect held. A relaxation stops, often at its first step in the second functional, once it is predicted to gain under 4 meV more in the first or 8 meV in the second (16 after its first step), and that gain is counted. One that runs out of steps may have up to 50 meV left. The size correction (after Kumagai and Oba) uses a static permittivity of 13.2. Of the structures in PBEsol, 84 began from random places, at charges of +5, +4, +3, +2, +1, 0 and −1, and one of these came to no usable end. Where PBEsol left other forms near the best there, the lowest few were relaxed in r²SCAN+rVV10 too. Last, eight in PBEsol began from the best structure of a nearby charge. That stage, with its finds carried to nearby charges, lowered the first supercell's own state by 0.14 eV at +2 and 0.20 eV at +1. Since the first supercell's size can decide between close structures, one more of them, at a charge of +1, was relaxed in r²SCAN+rVV10 in a larger one too. No clearly lower state came of that. After all that, one more structure was supplied, since other runs of ours suggested a lower state or a further stable charge. At +1 there was one that we had reached by relaxations, at this charge or others, from a starting structure with the guest in a host atom's place and that atom beside it. That one was relaxed in r²SCAN+rVV10 in the first supercell and, if it was sound there, in the larger one, which decides. That lowered r²SCAN+rVV10's own state by 0.40 eV at +1. Each form that we had reached so was also tried in PBEsol at any nearby charge where it seemed promising, and only the best were supplied.", "But for what was supplied, only its likeliest places and some random ones were calculated, so a lower one may have been missed.", "A guest that takes a host atom's site, and leaves that atom between the others, can count as this defect too, but the search often misses such forms. The values aren't compared with those of the two as separate defects, which may cost less.", "At a charge of +1 it has in effect taken one In's site in the first supercell, so the atom without a site is the host's.", "Only the nearest neighbours are listed, so longer bonds may be left out.", "Every value leaves out spin–orbit coupling, which in r²SCAN+rVV10 narrows the host's gap by 0.05 eV (6%). It is strong in the 5d shell of Ta, so any level or spin that involves that shell is less sure.", "The host was relaxed with its symmetry kept. On a coarser k-mesh that both codes took, VASP's gap with the supercell's PAW files differs from our DFT code's in HSE06 by −0.004 eV (−0.3%), and in DD-RSH-CAM by −0.033 eV (−2.8%).", "DD-RSH-CAM's share of exact exchange comes from the electronic permittivity in r²SCAN, and wasn't made self-consistent. Fitted to the screening in the random-phase approximation on r²SCAN's bands, its inverse range is 1.20 Å⁻¹.", "The search can still miss a lower structure. In 91 settled defects of a random sample, twelve further random starting structures at each charge that they held lowered the least energy at some Fermi level by over 0.1 eV in 11, in r²SCAN's first supercell. The median of those falls was 0.4 eV (17% of the gap), and the largest 1.9 eV. Counting unstable charges too, 27 of 424 states fell by over 0.1 eV. This record's values include no such further random structures.", "At a charge of +2 and +1, the stage with random starts replaced the search's earlier state, for a gain of under 0.5 eV. That earlier state may not have gone on to any larger supercell or hybrid, where it could be the lower. ", "To scale any error here, 0.1 eV is 8.7% of this crystal's gap in HSE06. The tests and other runs of ours that the methods' notes cite mostly used earlier builds of the programs."], "on r²SCAN+rVV10": ["Aligned by the mean electrostatic potential, HSE06's valence-band top lies 0.21 eV below r²SCAN+rVV10's, and its conduction-band bottom 0.12 eV above r²SCAN+rVV10's, whose gap is 0.81 eV with the supercell's settings. Unless it is said below, a deep level stays put while those edges move, so its depth changes by that edge's shift.", "With r²SCAN+rVV10, VASP also relaxed the states that are stable or nearly so in a larger supercell, of 96 atoms whose images lie 14.5 Å apart, and corrected them likewise. That changed their energies by −0.29 eV at +5, −0.09 eV at +4, −0.07 eV at +3, −0.04 eV at +2, −0.12 eV at +1 and −0.15 eV at 0. In that cell they and the perfect crystal were last relaxed with four k-points in place of one, which by itself changed their energies by up to 0.07 eV. The results include those changes, while the structures and the relaxation that follows a capture are the first cell's. Any other charge takes the change of the nearest one that was repeated. Counting from the valence-band top, the first cell alone gave (+5/+4) at 0.02 eV; (+4/+3) at 0.37 eV; (+3/+2) at 0.47 eV; (+2/+1) at 0.69 eV; (+1/0) not settled. A still larger cell might move (+5/+4) by up to as much again, either way.", "The level (+1/0) isn't given: a further electron may well be held like the one before it, but this method can't show how deeply. It isn't known whether the defect can turn negative.", "At a charge of +3, with two unpaired electrons and 65% of the atoms' spin on one Ta, it has 3 P at 2.45 to 2.47 Å and 1 As at 2.59 Å. At a charge of +2, with one unpaired electron and 76% of the atoms' spin on one Ta, it has 3 P at 2.41 to 2.58 Å, 1 In at 2.71 Å and 1 As at 2.77 Å. At a charge of +4, with one unpaired electron and 61% of the atoms' spin on one Ta, it has 3 P at 2.42 to 2.45 Å and 1 As at 2.55 Å. At a charge of +1, with two unpaired electrons and 71% of the atoms' spin on one Ta, it has 3 P at 2.49 Å, 1 As at 2.59 Å and 1 In at 2.75 Å, and one In atom has moved 2.8 Å away from it. At a charge of +5, it has 3 P at 2.42 Å and 1 As at 2.50 Å.", "These energies put the crystal 4 meV per atom above its competing phases of other formulas, which is within the functional's error, so it is taken as level with them, which narrows the chemical potentials' range or fixes them. From its element at 0 K, whatever else that would form, it costs 1.38 eV less.", "At a charge of +1 the defect can capture a hole from the valence-band top, which frees 0.61 eV. The atoms then rearrange, by 44.7 amu^½ Å in mass-weighted distance, and give 0.18 eV to phonons, so the emission peaks at 0.43 eV. Of that relaxation, 0.04 eV is the correction for the cell's size, mostly for the ions' polarisation beyond it. The motion and its forces are only those within the cell. An atom moves by 1.5 Å or more, even to the nearest copy of the final structure. Any error in HSE06's gap passes into these energies. So this capture's relaxation may include a step from one well to another, which one pair of parabolas doesn't describe, and no phonon energy, Huang–Rhys factor, barrier or width is given. This isn't the light of a transition within Ta's own d or f shells, which wasn't calculated. In our tests of an earlier version of this method in GaN, emission peaks were 0.15 to 0.9 eV too low, or 4 to 26% of its gap. The guest has a host atom's site at a charge of +1 but not at +2, so the zero-phonon line and any relaxation energy include that rearrangement, which a capture may not bring about.", "At a charge of −1 and −3 at least one starting structure didn't settle, or moved atoms too far out for this cell, and is left out. Where Ta has a partly filled d or f shell, its levels are less sure, since r²SCAN misplaces such a shell. That near the valence-band top, and at so high a charge, (+5/+4) may not lie in the gap at all, given the error of the correction for the cell's size. At a charge of +5 the correction for the cell's size is 3.7 eV. It takes the charge as a point, and hasn't been tested here at so high a charge, so what rests on that state is less sure than usual.", "These further numbers aren't settled. By r²SCAN+rVV10's own states, at +5, +4, +3, +2, +1, 0, −1, −2 and −3, (+1/0) lies 0.48 eV inside the conduction band.", "These numbers aren't settled, and are only for information. With the Fermi level at the valence-band top, the formation energy came out at 5.31 eV or less at a charge of 0. A bound isn't a run's energy, but that of the next charge with a weakly bound carrier added.", "With the Fermi level at the valence-band top, the formation energy is 7.44 eV at a charge of −1, 9.77 eV at −2 and 11.97 eV at −3. By these runs those charges are never stable, and in a larger cell the defect may not keep them.", "The size correction reaches 3.7 eV in the first supercell, so the energy at a charge of +5, +4 and +3 is less sure. The charges +4, +3 and +2 are stable by 0.08 eV at most, which is within this method's error, so they may not all be stable.", "The chemical potentials rest on energies at 0 K in r²SCAN+rVV10, by our DFT code, of the elements, the host and any competing phases, each relaxed within its symmetry and searched for lower magnetic states in small cells. Those phases were picked from lists of known and predicted crystals by earlier calculations and learned potentials' estimates, so one may have been missed. Unmeasured cells that seem to be only the host with a little of the guest weren't counted."], "on HSE06": ["Our DFT code then relaxed the perfect cell and 14 of the defect's structures in HSE06, on the same lattice but without dispersion forces. The perfect cell's atoms hardly moved. The valence-band top and the gap of 1.15 eV are HSE06's by our DFT code for the crystal's own cell, whose atoms were relaxed likewise, but on a k-mesh and with its symmetry kept. That hardly changed the gap.", "At each structure's end our DFT code searched for a lower electronic state, with the net spin free. The atoms were held in that search, so it can miss a state that is lower only once they have moved. For the states that count it found none more than 0.03 eV lower.", "Last, this hybrid relaxed the defect straight from each supplied structure. At +1 that gave the state that counts, whose gain on relaxing is from there.", "With r²SCAN+rVV10, VASP also relaxed the states that are stable or nearly so in a larger supercell, of 96 atoms whose images lie 14.5 Å apart, and corrected them likewise. That changed their energies by −0.29 eV at +5, −0.09 eV at +4, −0.07 eV at +3, −0.04 eV at +2, −0.12 eV at +1 and −0.15 eV at 0. In that cell they and the perfect crystal were last relaxed with four k-points in place of one, which by itself changed their energies by up to 0.07 eV. HSE06 wasn't run in that cell, and its energies at those charges are given the same changes. A still larger cell might move a level by up to as much again, either way. Any other charge takes the change of the nearest one that was repeated.", "As the Fermi level rises through the gap, the defect's charge goes from +5 to +4, then +3, then +2, then +1, then 0. (+5/+4) lies 0.24 eV above the valence-band top and 0.91 eV below the conduction-band bottom. (+4/+3) lies 0.38 eV above the valence-band top and 0.76 eV below the conduction-band bottom. (+3/+2) lies 0.57 eV above the valence-band top and 0.57 eV below the conduction-band bottom. (+2/+1) lies 0.71 eV above the valence-band top and 0.43 eV below the conduction-band bottom. (+1/0) isn't settled: at a charge of 0, a further electron may well be held like the one before it, but this method can't show by how much. It isn't known whether the defect can turn negative.", "Counting from the valence-band top, the study from r²SCAN+rVV10's energies, in the same gap, has (+5/+4) at 0.22 eV; (+4/+3) at 0.38 eV; (+3/+2) at 0.51 eV; (+2/+1) at 0.61 eV; (+1/0) not settled.", "At a charge of +3, with two unpaired electrons and 46% of the atoms' spin on one Ta, it has 3 P at 2.45 to 2.47 Å and 1 As at 2.59 Å. At a charge of +4, with one unpaired electron and 45% of the atoms' spin on one Ta, it has 3 P at 2.42 to 2.45 Å and 1 As at 2.55 Å. At a charge of +2, with one unpaired electron and 64% of the atoms' spin on one Ta, it has 3 P at 2.41 to 2.59 Å, 1 In at 2.73 Å and 1 As at 2.79 Å. At a charge of +5, it has 3 P at 2.41 Å and 1 As at 2.50 Å. At a charge of +1, with two unpaired electrons and 66% of the atoms' spin on one Ta, it has 3 P at 2.50 Å, 1 As at 2.59 Å and 1 In at 2.74 Å, and one In atom has moved 2.8 Å away from it.", "The defect's own relaxation in HSE06 gained 0.01 eV at +5, 0.01 eV at +4, 0.00 eV at +3, 0.02 eV at +2, 0.01 eV at +1, 0.02 eV at 0, 0.01 eV at −1, 0.04 eV at −2 and 0.03 eV at −3.", "At a charge of +3 the defect can capture an electron from the conduction-band bottom, which frees 0.57 eV. Its luminescence isn't settled, since in one parabola the forces would account for under half of the relaxation within the cell (as where a bond forms or breaks, or more rarely where one k-point sets the two states' unlike orientations apart in energy). The atoms then move, by 7.6 amu^½ Å in mass-weighted distance. Any error in HSE06's gap passes into these energies.", "At a charge of −1 and −3 at least one starting structure didn't settle, or moved atoms too far out for this cell, and is left out. Where Ta has a partly filled d or f shell, its levels are less sure, since its starting structures and spins come mostly from semilocal functionals, and a hybrid too can misplace such a shell. That near the valence-band top, and at so high a charge, (+5/+4) may not lie in the gap at all, given the error of the correction for the cell's size. At a charge of +5 the correction for the cell's size is 3.3 eV. It takes the charge as a point, and hasn't been tested here at so high a charge, so what rests on that state is less sure than usual.", "These further numbers aren't settled. By HSE06's own states, at +5, +4, +3, +2, +1, 0, −1, −2 and −3, (+1/0) lies 0.50 eV inside the conduction band.", "The charges +4, +3 and +2 are stable by 0.09 eV at most, which is within this method's error, so they may not all be stable."], "on DD-RSH-CAM": ["Our DFT code then relaxed the perfect cell and 14 of the defect's structures in DD-RSH-CAM, on the same lattice but without dispersion forces. The perfect cell's atoms hardly moved. The valence-band top and the gap of 1.18 eV are DD-RSH-CAM's by our DFT code for the crystal's own cell, whose atoms were relaxed likewise, but on a k-mesh and with its symmetry kept. That hardly changed the gap. DD-RSH-CAM's share of exact exchange falls from 100% at short range to 10% at long range, which is the inverse of the crystal's electronic permittivity, and is half way between at 0.4 Å.", "At each structure's end our DFT code searched for a lower electronic state, with the net spin free. The atoms were held in that search, so it can miss a state that is lower only once they have moved. For the states that count it found none more than 0.03 eV lower.", "Last, this hybrid relaxed the defect straight from each supplied structure. At +1 that gave the state that counts, whose gain on relaxing is from there.", "With r²SCAN+rVV10, VASP also relaxed the states that are stable or nearly so in a larger supercell, of 96 atoms whose images lie 14.5 Å apart, and corrected them likewise. That changed their energies by −0.29 eV at +5, −0.09 eV at +4, −0.07 eV at +3, −0.04 eV at +2, −0.12 eV at +1 and −0.15 eV at 0. In that cell they and the perfect crystal were last relaxed with four k-points in place of one, which by itself changed their energies by up to 0.07 eV. DD-RSH-CAM wasn't run in that cell, and its energies at those charges are given the same changes. A still larger cell might move a level by up to as much again, either way. Any other charge takes the change of the nearest one that was repeated.", "As the Fermi level rises through the gap, the defect's charge goes from +5 to +4, then +3, then +1, then 0. (+5/+4) lies 0.22 eV above the valence-band top and 0.96 eV below the conduction-band bottom. (+4/+3) lies 0.37 eV above the valence-band top and 0.81 eV below the conduction-band bottom. (+3/+1) lies 0.65 eV above the valence-band top and 0.52 eV below the conduction-band bottom. It takes more than one electron at once, but there the charge +2 lies 0.01 eV higher, so near that a negative U isn't shown. (+1/0) isn't settled: at a charge of 0, a further electron may well be held like the one before it, but this method can't show by how much. It isn't known whether the defect can turn negative.", "Counting from the valence-band top, the study from r²SCAN+rVV10's energies, in HSE06's gap of 1.1 eV, has (+5/+4) at 0.22 eV; (+4/+3) at 0.38 eV; (+3/+2) at 0.51 eV; (+2/+1) at 0.61 eV; (+1/0) not settled. That puts (+5/+4) 0.93 eV, (+4/+3) 0.76 eV, (+3/+2) 0.64 eV and (+2/+1) 0.54 eV below HSE06's conduction-band bottom.", "At a charge of +3, with two unpaired electrons and 47% of the atoms' spin on one Ta, it has 3 P at 2.45 to 2.47 Å and 1 As at 2.59 Å. At a charge of +4, with one unpaired electron and 45% of the atoms' spin on one Ta, it has 3 P at 2.42 to 2.45 Å and 1 As at 2.55 Å. At a charge of +5, it has 3 P at 2.42 Å and 1 As at 2.50 Å. At a charge of +1, with two unpaired electrons and 67% of the atoms' spin on one Ta, it has 3 P at 2.49 Å, 1 As at 2.59 Å and 1 In at 2.75 Å, and one In atom has moved 2.8 Å away from it.", "The defect's own relaxation in DD-RSH-CAM gained 0.00 eV at +5, 0.01 eV at +4, 0.00 eV at +3, 0.01 eV at +2, 0.01 eV at +1, 0.02 eV at 0, 0.01 eV at −1, 0.02 eV at −2 and 0.02 eV at −3.", "The following capture's numbers are only for information, and aren't settled, since one of its two states isn't counted as stable. At a charge of +1 the defect can capture a hole from the valence-band top, which frees 0.64 eV. The atoms then rearrange, by 44.6 amu^½ Å in mass-weighted distance, and give 0.21 eV to phonons, so the emission peaks at 0.43 eV. Of that relaxation, 0.04 eV is the correction for the cell's size, mostly for the ions' polarisation beyond it. The motion and its forces are only those within the cell. An atom moves by 1.5 Å or more, even to the nearest copy of the final structure. Any error in DD-RSH-CAM's gap passes into these energies. So this capture's relaxation may include a step from one well to another, which one pair of parabolas doesn't describe, and no phonon energy, Huang–Rhys factor, barrier or width is given. The two charges' structures weren't found in matching places and orientations, and copies that are alike in the crystal can differ in energy in this supercell at its one k-point. So the final state was relaxed again from its copy nearest the initial structure, and ended 0.05 eV higher. The relaxation above is to the state as first found, and is unsure by at least that difference, which is 24% of it. This capture is at the level (+2/+1), 0.64 eV above the valence-band top and 0.53 eV below the conduction-band bottom. That isn't among the levels above, since the state at a charge of +2 misses being stable by 0.01 eV where it comes nearest. In that state, with one unpaired electron and 65% of the atoms' spin on one Ta, it has 3 P at 2.40 to 2.58 Å, 1 In at 2.74 Å and 1 As at 2.78 Å. The guest has a host atom's site at a charge of +1 but not at +2, so the zero-phonon line and any relaxation energy include that rearrangement, which a capture may not bring about.", "At a charge of −1 and −3 at least one starting structure didn't settle, or moved atoms too far out for this cell, and is left out. Where Ta has a partly filled d or f shell, its levels are less sure, since its starting structures and spins come mostly from semilocal functionals, and a hybrid too can misplace such a shell. That near the valence-band top, and at so high a charge, (+5/+4) may not lie in the gap at all, given the error of the correction for the cell's size. At a charge of +5 the correction for the cell's size is 3.3 eV. It takes the charge as a point, and hasn't been tested here at so high a charge, so what rests on that state is less sure than usual.", "These further numbers aren't settled. By DD-RSH-CAM's own states, at +5, +4, +3, +2, +1, 0, −1, −2 and −3, (+1/0) lies 0.59 eV inside the conduction band.", "The charge +4 is stable by only 0.07 eV, which is within this method's error, so it may not be stable at all."]}, "run_times": ["HSE06 single point, with a search for lower states, in our DFT code, 2 runs (48 to 49 atoms): 139 to 526 s each on 8 vCPUs (AMD EPYC).", "HSE06 relaxation, with a search for lower states, in our DFT code, 15 runs (48 to 49 atoms): 65 to 871 s each on 8 vCPUs (AMD EPYC, Intel Xeon).", "HSE06 band edges of the host in our DFT code (8 atoms): 8 s on 16 vCPUs (AMD EPYC).", "HSE06 relaxation of the host's own cell in our DFT code (8 atoms): 31 s on 8 vCPUs (Intel Xeon).", "HSE06 band edges of the host in our DFT code (8 atoms): 15 s on 8 vCPUs (AMD EPYC).", "DD-RSH-CAM single point, with a search for lower states, in our DFT code (48 atoms): 132 s on 8 vCPUs (AMD EPYC).", "DD-RSH-CAM relaxation, with a search for lower states, in our DFT code, 14 runs (48 to 49 atoms): 64 to 1,665 s each on 8 vCPUs (AMD EPYC, Intel Xeon).", "DD-RSH-CAM band edges of the host in our DFT code (8 atoms): 11 s on 16 vCPUs (AMD EPYC).", "DD-RSH-CAM relaxation of the host's own cell in our DFT code (8 atoms): 18 s on 8 vCPUs (AMD EPYC).", "DD-RSH-CAM band edges of the host in our DFT code (8 atoms): 14 s on 8 vCPUs (AMD EPYC).", "HSE06 relaxation, with a search for lower states, in our DFT code (49 atoms): 18 s on one H100.", "DD-RSH-CAM relaxation, with a search for lower states, in our DFT code, 2 runs (49 atoms): 26 to 28 s each on one H100.", "DD-RSH-CAM single point, with a search for lower states, in our DFT code (49 atoms): 34 s on one H100.", "HSE06 single point of a reference in our DFT code (1 atoms): 13 s on 8 vCPUs (AMD EPYC).", "r²SCAN+rVV10 single point, with a search for lower states, in our DFT code, 6 runs (48 to 49 atoms): 34 to 165 s each on 8 vCPUs (AMD EPYC, AMD EPYC 9755, Intel Xeon).", "r²SCAN+rVV10 single point of a reference in our DFT code (1 atoms): 4 s on 8 vCPUs (AMD EPYC).", "G₀W₀ of the host in our DFT code (8 atoms): 25 s on 16 vCPUs (Intel Xeon).", "G₀W₀ of a doped supercell in our DFT code (49 atoms): 389 s on 16 vCPUs (Intel Xeon)."]}